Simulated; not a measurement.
{"formula": "Y2CuGaGe2", "space_group": "Pmm2", "property": "optical response and colour of a metal", "method": {"name": "r²SCAN", "program": "dft", "known_error": "In our tests on 21 metals, its reflectance near 633 nm missed the measured one by 4 percentage points in the median, but by 19 to 28 in copper, TiN and AuAl₂, and in an earlier test by 38 in VN."}, "notes": ["The spectrum is that of independent particles, without local fields or spin–orbit coupling. The free electrons' damping isn't calculated, but taken as 0.1 eV. The transitions between bands are smeared by 0.1 eV, and their lifetimes, which would smooth peaks and dips, are left out.", "A reflectance is a flat surface's at normal incidence, and the colour is that of its mirror reflection in daylight. They and ε are means over polarisations. The film is free-standing and has that mean ε, and the sunlight is AM1.5G. The sphere is far smaller than the wavelength, and a value for a range is a mean over photon energy.", "The lowest plasmon is taken as the first energy at which ε₁ rises through zero with an ε₂ under 2, or under 5 if that zero is sharp. The strongest peak of energy loss can lie far higher. Over 8 eV ε₁ often grazes zero, so the plasmon can be many eV wide, and another zero could have counted. Its energy hasn't been tested against measurement."], "values": {"unscreened_plasma_energy_of_free_electrons_eV": 3.75, "least_unscreened_plasma_energy_over_polarisations_eV": 3.55, "polarisation_of_plasmon_and_onset": "along b", "lowest_plasmon_eV": 14.83, "interband_onset_eV": null, "reflectance_percent": {"450 nm": 43, "550 nm": 48, "633 nm": 53, "650 nm": 54}, "permittivity_at_633_nm": {"ε1": 2.1, "ε2": 20}, "interband_ε2": {"0.5 eV": 27, "0.75 eV": 16, "1 eV": 13, "1.25 eV": 14, "1.5 eV": 21, "2 eV": 19, "3 eV": 12, "5 eV": 9.5}, "colour_CIELAB": {"L*": 75, "a*": 2, "b*": 6, "C*": 7}, "sunlight_absorbed_by_an_opaque_piece_percent": 50, "daylight_through_a_10_nm_film_percent": 27, "width_of_hyperbolic_range_eV": 0.0, "absorption_of_a_small_sphere_in_water_um2_per_um3": {"400 to 700 nm": 15, "700 to 1350 nm": 4.9}, "mean_interband_ε2_from_800_to_2500_nm": 17}, "structure": {"cell": {"a": 4.08, "b": 4.13, "c": 7.106}, "sites": [["Y", "1a", 0, 0, 0], ["Y", "1b", 0, 0.5, 0.4953], ["Cu", "1c", 0.5, 0, 0.3249], ["Ga", "1d", 0.5, 0.5, 0.8347], ["Ge", "1c", 0.5, 0, 0.6521], ["Ge", "1d", 0.5, 0.5, 0.1757]], "relaxed_in": "r²SCAN", "starting_structure": "a calculated one, made by putting other elements into a structure from the Materials Project or the Crystallography Open Database and relaxing it with the learned potential PET-OMat"}, "ground_state": {"method": "r²SCAN", "program": "dft", "energy_above_hull_meV_per_atom": 0, "magnetic_order": "none"}, "notes_on_the_results": {"notes": ["The free electrons' plasma energy is 3.75 eV (3.6 along a, 4.1 along b and 3.6 along c). The plasmon is given for light polarised along b, where the crystal conducts best. That polarisation's ε₁ first rises through zero at 0.74 eV, but with an ε₂ of 15 that is too damped to count as a plasmon. The lowest zero that is sharp, or has little loss, is the plasmon at 14.83 eV.", "Up to 8 eV, the mean ε₂ of the transitions between bands has local peaks of 25 at 1.7 eV and 15 at 3.7 eV. For light polarised along b, the ε₂ of the transitions between bands is already over 1 at 0.3 eV, the lowest energy that is looked at, so no onset is given. A clear window, in which it stays under 1 just above the plasmon, is looked for only where the plasmon lies under 5 eV.", "At 633 nm, by axis, ε is 9.0 + 21i along a, −1.2 + 18i along b and −1.4 + 22i along c. Depending on the polarisation, it reflects 50% along a, 53% along b and 56% along c, a contrast of 7 points by the unrounded values.", "The absorption of a small sphere of it in water has no strong, clear peak between 0.5 and 5 eV, but rises to 53 μm² per μm³ by 5 eV. The sphere's plasmon needs ε₁ near −3.5 and a small ε₂.", "From 3.78 eV to 4.58 eV, ε₁ is negative for one polarisation and positive for another, and that is the widest of several such stretches. But to count as hyperbolic it has to be larger in size than ε₂ in both, and no such range is 0.05 eV wide. Within that stretch it comes nearest at 4.24 eV, where ε is 1.7 + 9.2i along a, −2.7 + 13i along b and −1.7 + 14i along c."]}, "run_times": {"this_property": ["r²SCAN single point with independent-particle optics (6 atoms, 486 k-points, 87 bands, k·p interpolation between the k-points): 86 s on 4 vCPUs (AMD EPYC)."]}}